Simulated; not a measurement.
{"formula": "BaCu6Sn2", "space_group": "P4/mmm", "property": "optical response and colour of a metal", "method": {"name": "r²SCAN", "program": "dft", "known_error": "In our tests on 21 metals, its reflectance near 633 nm missed the measured one by 4 percentage points in the median, but by 19 to 28 in copper, TiN and AuAl₂, and in an earlier test by 38 in VN."}, "notes": ["The spectrum is that of independent particles, without local fields or spin–orbit coupling. The free electrons' damping isn't calculated, but taken as 0.1 eV. The transitions between bands are smeared by 0.1 eV, and their lifetimes, which would smooth peaks and dips, are left out.", "A reflectance is a flat surface's at normal incidence, and the colour is that of its mirror reflection in daylight. They and ε are means over polarisations. The film is free-standing and has that mean ε, and the sunlight is AM1.5G. The sphere is far smaller than the wavelength, and a value for a range is a mean over photon energy.", "r²SCAN puts the filled d bands of Cu too high, so any transitions from them begin too low, in a true metal by some tenths of an eV.", "The lowest plasmon is taken as the first energy at which ε₁ rises through zero with an ε₂ under 2, or under 5 if that zero is sharp. The strongest peak of energy loss can lie far higher. Over 8 eV ε₁ often grazes zero, so the plasmon can be many eV wide, and another zero could have counted. Its energy hasn't been tested against measurement."], "values": {"unscreened_plasma_energy_of_free_electrons_eV": 4.92, "least_unscreened_plasma_energy_over_polarisations_eV": 4.77, "polarisation_of_plasmon_and_onset": "none, as they are those of the mean ε", "lowest_plasmon_eV": 12.14, "interband_onset_eV": null, "reflectance_percent": {"450 nm": 54, "550 nm": 64, "633 nm": 65, "650 nm": 64}, "permittivity_at_633_nm": {"ε1": -10, "ε2": 17}, "interband_ε2": {"0.5 eV": 70, "0.75 eV": 38, "1 eV": 32, "1.25 eV": 26, "1.5 eV": 22, "2 eV": 16, "3 eV": 7.7, "5 eV": 5.5}, "plasmonic_quality_−ε1/ε2_at_633_nm": 0.62, "colour_CIELAB": {"L*": 84, "a*": -3, "b*": 8, "C*": 9}, "sunlight_absorbed_by_an_opaque_piece_percent": 35, "daylight_through_a_10_nm_film_percent": 30, "width_of_hyperbolic_range_eV": 0.0, "absorption_of_a_small_sphere_in_water_um2_per_um3": {"400 to 700 nm": 23, "700 to 1350 nm": 5.7}, "mean_interband_ε2_from_800_to_2500_nm": 35}, "structure": {"cell": {"a": 4.41, "c": 8.554}, "sites": [["Ba", "1a", 0, 0, 0], ["Cu", "1b", 0, 0, 0.5], ["Cu", "1d", 0.5, 0.5, 0.5], ["Cu", "4i", 0, 0.5, 0.3536], ["Sn", "2h", 0.5, 0.5, 0.1875]], "relaxed_in": "r²SCAN", "starting_structure": "a guess, made by putting other elements into a known structure and scaling its cell"}, "ground_state": {"method": "r²SCAN", "program": "dft", "energy_above_hull_meV_per_atom": 134, "magnetic_order": "none"}, "notes_on_the_results": {"notes": ["The free electrons' plasma energy is 4.92 eV (5.0 across c and 4.8 along c). With the transitions between bands, the lowest plasmon lies at 12.14 eV, where the mean ε₁ rises through zero and ε₂, with the free electrons' part, is 0.86.", "The mean ε₂ of the transitions between bands is already over 1 at 0.3 eV, the lowest energy that is looked at, so no onset is given. A clear window, in which it stays under 1 just above the plasmon, is looked for only where the plasmon lies under 5 eV.", "At 633 nm, by axis, ε is −4.3 + 17i across c and −22 + 16i along c. Depending on the polarisation, it reflects 57% across c and 80% along c, a contrast of 23 points.", "The absorption of a small sphere of it in water has no strong, clear peak between 0.5 and 5 eV, but rises to 82 μm² per μm³ by 5 eV. The sphere's plasmon needs ε₁ near −3.5 and a small ε₂."]}, "run_times": {"this_property": ["r²SCAN single point with independent-particle optics (9 atoms, 384 k-points, 192-point k-mesh for the optics, 133 bands, k·p interpolation between the k-points): 73 s on 4 vCPUs (AMD EPYC)."]}}